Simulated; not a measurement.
{"material": "amorphous SiO₂/largely crystalline HfO₂ with an oxide layer of Sr", "family": "dipole layers between amorphous silica and largely crystalline hafnia", "design": {"dopant": "Sr", "codopant": null, "share": 50}, "added_cations_1e14_per_cm2": {"Sr": 7.26}, "method": "Learned potentials made this structure. NEP89 quenched the two films, and PET-MAD relaxed them, and then, with every mass set to 25 u, melted the middle of the stack at 5000 K, held it at 3200 K for 4.5 ps, cooled it to 1400 K in 9 ps and then to 100 K, and relaxed it. r²SCAN at 500 eV (PAW, Γ point, dipole correction) then relaxed it for up to 12 steps, towards 0.12 eV/Å. Atoms tagged 0 stayed where the potentials put them, and those tagged 2 moved as one body. The undoped stacks' and crystalline oxides' values were calculated beforehand in the DFT code, with the same PAW files. A threshold shift is the vacuum step of a blank, which is the same stack with a layer of HfO₂, less this stack's.", "check_against_measurements": "This method missed its check: for six elements, differences between mean shifts were 0.32 V off, where 0.25 was allowed and predicting no change gives 0.44. That supports a large change's direction, and not its size. The other quantities are unchecked. Measured with Sr alone, in other stacks: the most negative of five caps of unknown dose (Kirsch et al., Applied Physics Letters, 2008), whose shifts were 0.25 to 0.6 V in size (Sivasubramani et al., VLSI Symposium 2007).", "limits": "There is no silicon channel, gate metal or fixed charge, and the layer was put at the interface by hand. The potentials have no explicit long-range electrostatics. PET-MAD's energies favour large dipoles more than r²SCAN's do, so it probably exaggerates differences between layers. The slab's free faces can set its gap. The melt's height is fixed by an assumed volume for each oxide, which the added thickness mostly repeats.", "note": "This is one small glass. Its step scatters from glass to glass by 0.6 to 1.2 V, depending on the layer, so only the mean of many is a prediction. A state's shares are as the DFT code divides it among the atoms, and another division would give other shares.", "zero_of_the_shifts": "The blank only adds HfO₂ to HfO₂, which should shift nothing, yet its vacuum step lies 0.26 ± 0.05 V from that of the stack with no layer, for an unknown cause. So the zero of these shifts is unsure by about that much, and those from the blank were mostly more negative than the measured ones.", "threshold_shift_of_all_cells_V": {"mean": -1.185, "standard_error": 0.085, "cells": 127, "mean_from_the_stack_with_no_layer": -0.909}, "r2SCAN": {"vacuum_step_hafnia_less_silica_eV": 0.446, "slab_gap_eV": 3.644, "highest_filled_state_shares": {"Si": 0.0, "O": 0.95, "Hf": 0.04, "Sr": 0.0}, "lowest_empty_state_shares": {"Si": 0.17, "O": 0.67, "Hf": 0.0, "Sr": 0.16}, "threshold_shift_V": -2.225, "largest_force_left_eV_per_angstrom": 0.102, "dopants": {"Sr": {"effective_coordination_number": 5.13, "oxygen_bond_angstrom": 2.533, "share_of_its_oxygens_on_Si": 0.69, "share_of_its_oxygens_on_Hf": 0.5}}, "Si_O_Si_bridges": 40, "oxygens_on_one_Si": 16, "O_O_bonds": 0}, "structure_from_the_learned_potentials": {"cell_angstrom": [10.5, 10.5, 29.0], "elements": "Si O O Si O O O O O O O O O O Si O O O O Si O Si O Si O O O Si O O Si O Si Si O O O O O Si O O Si Si Si Si Si O O O O O O Si Si O O O Si Si Si Si O O O O O O Si Si O O O O O Hf O O Hf Hf O O O Hf Hf O Hf O Hf O O Hf O O O O O O O O O O Hf Hf O Hf O Hf Hf Hf O O Hf O O O O O O O O Hf O O O O O O Hf O O Hf O Hf Hf O Hf O Hf Hf Hf O O O Sr Sr O O O Sr Sr O O Sr O Sr O Sr O Sr", "tags": "0110000011001011011111110101001001100110111010111110011011000011000001101222211212122212221112222212212111211111211122111211212112221111222121221111111111111111", "positions_angstrom": [[5.218, 5.362, 7.957], [5.694, 8.708, 9.977], [9.588, 6.037, 10.039], [4.324, 3.213, 6.068], [1.137, 1.319, 5.884], [6.629, 0.207, 6.086], [0.399, 10.289, 8.038], [4.559, 6.758, 7.398], [2.744, 2.441, 10.202], [2.805, 4.92, 9.535], [2.836, 3.386, 5.426], [2.194, 7.564, 6.614], [1.056, 8.619, 9.937], [7.838, 1.337, 8.204], [1.995, 3.511, 9.239], [0.475, 3.916, 9.611], [4.456, 1.588, 6.197], [8.967, 9.157, 9.793], [7.957, 8.061, 12.015], [10.258, 1.015, 11.582], [5.384, 5.437, 9.565], [4.562, 9.635, 9.369], [4.782, 1.442, 11.848], [8.685, 5.796, 16.571], [0.028, 6.51, 5.466], [1.176, 0.484, 11.079], [10.154, 7.907, 7.619], [1.974, 9.578, 10.988], [5.563, 3.87, 5.192], [4.366, 4.037, 7.491], [3.588, 2.52, 11.615], [4.326, 9.26, 6.246], [7.028, 4.199, 5.894], [9.676, 4.767, 9.092], [2.114, 8.719, 12.308], [3.38, 8.829, 8.61], [7.637, 2.713, 6.102], [7.014, 10.482, 11.7], [6.742, 2.097, 13.501], [1.472, 2.885, 6.163], [3.71, 6.528, 11.411], [1.988, 7.283, 17.971], [8.314, 9.477, 11.396], [0.607, 7.782, 6.296], [1.157, 3.003, 13.472], [0.201, 0.11, 6.417], [5.336, 9.183, 15.616], [8.577, 4.861, 17.957], [10.386, 2.199, 12.649], [9.498, 10.221, 12.242], [4.333, 3.968, 11.529], [1.792, 2.91, 7.754], [9.182, 0.542, 6.105], [4.049, 5.25, 10.582], [8.12, 2.184, 9.58], [9.522, 5.233, 7.515], [6.956, 2.324, 10.711], [3.501, 10.097, 10.564], [10.381, 8.952, 8.851], [7.81, 1.194, 6.602], [5.103, 0.162, 6.638], [3.623, 8.076, 7.185], [8.425, 3.727, 9.22], [9.381, 1.473, 10.303], [5.194, 0.178, 8.246], [0.514, 9.245, 5.582], [6.644, 5.122, 7.189], [0.252, 3.848, 5.69], [9.777, 5.136, 5.928], [6.414, 1.499, 12.027], [2.582, 2.401, 12.874], [8.309, 4.967, 5.206], [0.229, 4.636, 20.111], [5.476, 8.469, 21.983], [5.478, 5.75, 21.799], [1.98, 7.005, 23.38], [1.979, 5.751, 21.799], [7.435, 5.896, 15.557], [9.048, 5.87, 19.746], [5.474, 1.749, 23.372], [7.212, 9.794, 20.119], [3.725, 0.456, 23.737], [3.626, 9.806, 20.112], [7.226, 9.587, 22.269], [0.227, 4.342, 22.286], [1.974, 3.224, 21.99], [7.312, 3.175, 18.384], [7.223, 2.897, 23.806], [8.973, 1.749, 23.375], [8.976, 3.228, 21.994], [9.157, 2.156, 18.47], [3.771, 3.284, 18.316], [3.831, 1.876, 19.86], [7.225, 8.151, 23.803], [1.97, 0.501, 21.786], [8.98, 5.756, 21.805], [8.973, 0.502, 21.786], [1.978, 8.471, 21.982], [0.267, 10.401, 20.095], [0.224, 2.896, 23.808], [5.475, 0.498, 21.785], [9.916, 5.171, 15.778], [3.726, 4.339, 22.279], [2.126, 0.643, 19.587], [0.052, 7.156, 19.529], [5.513, 5.88, 19.659], [3.728, 8.153, 23.801], [1.946, 5.903, 19.551], [5.462, 0.685, 19.682], [5.704, 2.069, 15.73], [3.976, 8.621, 16.344], [3.778, 4.52, 20.111], [5.477, 7.003, 23.382], [5.556, 4.493, 18.169], [3.716, 7.02, 19.871], [0.88, 4.522, 13.1], [7.223, 0.455, 23.742], [3.73, 5.708, 23.754], [1.973, 9.777, 18.094], [4.924, 0.25, 15.254], [7.43, 2.897, 16.267], [3.727, 9.588, 22.265], [7.266, 4.511, 20.151], [2.334, 4.66, 18.016], [7.227, 5.708, 23.759], [6.822, 9.169, 16.347], [8.977, 8.474, 21.991], [2.173, 1.907, 17.974], [8.884, 0.591, 19.656], [5.477, 3.224, 21.987], [0.234, 5.709, 23.762], [1.973, 1.749, 23.373], [5.56, 1.886, 17.83], [7.144, 8.582, 18.34], [0.259, 8.511, 17.8], [5.401, 9.708, 18.368], [0.228, 9.59, 22.267], [0.222, 0.455, 23.742], [8.979, 7.006, 23.387], [3.685, 8.436, 18.403], [7.226, 4.342, 22.284], [7.122, 1.809, 19.884], [3.724, 2.897, 23.803], [0.231, 8.152, 23.801], [1.133, 6.424, 11.634], [2.081, 0.212, 15.778], [5.607, 8.181, 14.38], [0.226, 9.056, 15.953], [7.358, 7.059, 19.711], [8.473, 8.339, 14.765], [7.421, 7.014, 9.876], [0.915, 2.466, 14.973], [8.975, 9.622, 18.274], [8.75, 3.618, 14.278], [5.468, 7.193, 18.045], [0.388, 3.448, 17.247], [4.327, 3.375, 16.013], [4.688, 8.555, 12.282], [8.898, 7.286, 17.259], [5.066, 5.917, 16.015]]}, "structure_after_r2SCAN": {"cell_angstrom": [10.5, 10.5, 29.0], "elements": "Si O O Si O O O O O O O O O O Si O O O O Si O Si O Si O O O Si O O Si O Si Si O O O O O Si O O Si Si Si Si Si O O O O O O Si Si O O O Si Si Si Si O O O O O O Si Si O O O O O Hf O O Hf Hf O O O Hf Hf O Hf O Hf O O Hf O O O O O O O O O O Hf Hf O Hf O Hf Hf Hf O O Hf O O O O O O O O Hf O O O O O O Hf O O Hf O Hf Hf O Hf O Hf Hf Hf O O O Sr Sr O O O Sr Sr O O Sr O Sr O Sr O Sr", "tags": "0110000011001011011111110101001001100110111010111110011011000011000001101222211212122212221112222212212111211111211122111211212112221111222121221111111111111111", "positions_angstrom": [[5.218, 5.362, 7.957], [5.682, 8.713, 9.988], [9.61, 6.062, 10.038], [4.324, 3.213, 6.068], [1.137, 1.319, 5.884], [6.629, 0.207, 6.086], [0.399, 10.289, 8.038], [4.559, 6.758, 7.398], [2.808, 2.444, 10.129], [2.818, 4.937, 9.538], [2.836, 3.386, 5.426], [2.194, 7.564, 6.614], [1.067, 8.608, 9.915], [7.838, 1.337, 8.204], [2.01, 3.528, 9.232], [0.488, 3.929, 9.59], [4.456, 1.588, 6.197], [8.988, 9.207, 9.742], [8.167, 8.084, 11.961], [10.296, 1.084, 11.49], [5.388, 5.435, 9.561], [4.563, 9.641, 9.363], [4.862, 1.397, 11.734], [8.991, 5.883, 16.145], [0.028, 6.51, 5.466], [1.164, 0.521, 10.906], [10.154, 7.907, 7.619], [1.969, 9.627, 10.923], [5.563, 3.87, 5.192], [4.366, 4.037, 7.491], [3.668, 2.472, 11.529], [4.326, 9.26, 6.246], [7.028, 4.199, 5.894], [9.698, 4.793, 9.093], [2.104, 8.819, 12.275], [3.38, 8.829, 8.61], [7.637, 2.713, 6.102], [7.102, 10.497, 11.57], [6.895, 2.162, 13.287], [1.472, 2.885, 6.163], [3.759, 6.54, 11.422], [2.319, 7.379, 17.576], [8.408, 9.517, 11.342], [0.607, 7.782, 6.296], [1.324, 3.002, 13.302], [0.201, 0.11, 6.417], [5.655, 9.206, 15.22], [8.927, 4.924, 17.511], [10.488, 2.305, 12.489], [9.565, 10.302, 12.202], [4.366, 3.949, 11.51], [1.792, 2.91, 7.754], [9.182, 0.542, 6.105], [4.06, 5.249, 10.594], [8.125, 2.232, 9.524], [9.522, 5.233, 7.515], [6.908, 2.356, 10.567], [3.49, 10.146, 10.511], [10.381, 8.952, 8.851], [7.81, 1.194, 6.602], [5.103, 0.162, 6.638], [3.623, 8.076, 7.185], [8.434, 3.775, 9.201], [9.368, 1.522, 10.253], [5.194, 0.178, 8.246], [0.514, 9.245, 5.582], [6.644, 5.122, 7.189], [0.252, 3.848, 5.69], [9.777, 5.136, 5.928], [6.48, 1.495, 11.886], [2.678, 2.208, 12.77], [8.309, 4.967, 5.206], [0.589, 4.707, 19.634], [5.828, 8.534, 21.529], [5.829, 5.816, 21.345], [2.331, 7.07, 22.927], [2.33, 5.816, 21.345], [7.725, 5.833, 15.144], [9.383, 5.935, 19.309], [5.826, 1.814, 22.918], [7.559, 9.855, 19.67], [4.076, 0.522, 23.283], [3.964, 9.875, 19.668], [7.577, 9.652, 21.815], [0.578, 4.407, 21.833], [2.325, 3.29, 21.536], [7.647, 3.229, 17.971], [7.574, 2.962, 23.352], [9.325, 1.815, 22.921], [9.328, 3.293, 21.54], [9.501, 2.233, 18.061], [4.101, 3.339, 17.906], [4.167, 1.94, 19.451], [7.577, 8.216, 23.349], [2.321, 0.566, 21.332], [9.332, 5.821, 21.351], [9.324, 0.568, 21.332], [2.33, 8.537, 21.529], [0.611, 10.382, 19.607], [0.576, 2.961, 23.354], [5.826, 0.564, 21.331], [10.248, 5.332, 15.328], [4.078, 4.404, 21.825], [2.471, 0.72, 19.167], [0.355, 7.234, 19.066], [5.86, 5.937, 19.205], [4.079, 8.218, 23.348], [2.304, 5.974, 19.109], [5.797, 0.739, 19.25], [5.997, 2.045, 15.368], [4.271, 8.7, 15.932], [4.121, 4.584, 19.664], [5.829, 7.068, 22.928], [5.897, 4.535, 17.724], [4.082, 7.082, 19.437], [1.257, 4.505, 12.826], [7.574, 0.52, 23.288], [4.081, 5.773, 23.3], [2.346, 9.878, 17.651], [5.217, 0.233, 14.72], [7.719, 2.905, 15.881], [4.079, 9.653, 21.811], [7.615, 4.572, 19.695], [2.726, 4.765, 17.559], [7.579, 5.773, 23.305], [7.138, 9.324, 15.922], [9.329, 8.539, 21.537], [2.48, 2.01, 17.579], [9.22, 0.652, 19.214], [5.828, 3.289, 21.534], [0.586, 5.774, 23.308], [2.324, 1.814, 22.92], [5.862, 1.913, 17.44], [7.482, 8.642, 17.911], [0.632, 8.662, 17.461], [5.738, 9.752, 17.943], [0.58, 9.655, 21.813], [0.573, 0.52, 23.288], [9.331, 7.072, 22.933], [4.032, 8.5, 17.983], [7.578, 4.407, 21.83], [7.459, 1.864, 19.453], [4.076, 2.962, 23.349], [0.583, 8.218, 23.347], [1.2, 6.51, 11.638], [2.385, 0.357, 15.399], [5.919, 8.088, 14.081], [0.574, 9.141, 15.592], [7.694, 7.12, 19.272], [8.893, 8.504, 14.51], [7.416, 7.013, 9.95], [1.05, 2.502, 14.787], [9.284, 9.715, 17.803], [8.878, 3.78, 13.988], [5.811, 7.242, 17.579], [0.698, 3.602, 16.926], [4.613, 3.344, 15.59], [4.624, 8.649, 12.283], [9.138, 7.384, 16.805], [5.347, 5.917, 15.579]]}, "run_times": ["melt and quench of 2 cells with the learned potential PET-MAD, 64 runs (160 atoms): 2,060 to 5,392 s each on 4 vCPUs (AMD EPYC, Intel Xeon).", "r²SCAN relaxation, 127 runs (160 atoms): 83 to 706 s each on 16 vCPUs (AMD EPYC, Intel Xeon).", "HSE06 single point, 4 runs (160 atoms): 406 to 810 s each on 16 vCPUs (AMD EPYC, Intel Xeon)."]}